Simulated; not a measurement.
{"material": "amorphous Hf₅₉Si₁₈Al₁₅Ti₈ oxide", "family": "amorphous high-κ oxides", "design": {"base": "Hf", "second": "Al", "second_percent": 15, "third": "Si", "third_percent": 18, "fourth": "Ti", "fourth_percent": 8, "nitrogen": 0}, "nominal_atomic_percent": {"Al": 5.13, "Hf": 20.17, "O": 65.81, "Si": 6.15, "Ti": 2.74}, "method": "The learned potential PET-MAD-S 1.6 cooled 6 melts of about 100 atoms (starting temperature 3800 to 4500 K) at 83 to 99 K/ps, with its pressure corrected to DFT's, to 45% of their starting temperature, and then to 300 K in a few ps. r²SCAN+rVV10 then relaxed each glass's atoms and volume at 0 K. Springs kept the hot anions from pairing. So fast a quench leaves more disorder than a real glass has, and the composition may really crystallise or unmix. VASP then calculated the cells in r²SCAN+rVV10 at one k-point, without spin. A cell counts as relaxed if no force is over 0.15 eV/Å. A learned potential proposes how the ions follow a strain or a field, and directions in which it slides are pinned. That can leave one cell's modulus a fifth too high. The moduli are Voigt's averages, an upper bound. Neighbours are counted within 1.32 times the cation's usual distance to its three nearest anions, and their means are over the cations. The mean bond length averages each kind of bond's median. The formation energy is from the elements' crystals and molecules, whose runs had their own cutoff and k-meshes, with no correction. The electrons' responses are plain r²SCAN's. The spectrum is of independent electrons on a finer mesh, with the empty bands raised by HSE06's shift. Tauc's line is fitted where α is 30,000 to 200,000 per cm, and no gap is given where it ends well below the cells' lowest transitions. The index is at 633 nm, from ε∞ in a finite field, with that spectrum's dispersion.", "check_against_measurements": {"summary": "Against measurements on dense films and bulk glasses of oxides and oxynitrides, this method's mean error, and its root-mean-square error in a change, were: density 1% low and 5% (45 cases); Young's modulus 18% low and 21% (29 cases); index 1% high and 3% (34 cases); dielectric constant κ 3% low and 37% (76 cases); Tauc gap 13% low and 23% (31 cases, and 1 with no value). Over amorphous materials of all sorts, they were 1% high and 2% for 50 bond lengths, and 1% high and 13% for 53 coordination numbers. No formation energy or thermal conductivity was compared.", "properties": {"density": {"bar": "met", "least_change_taken_as_resolved": "12%"}, "Young's modulus": {"bar": "missed, with an error in a change of 21% (23% among films), against a bar of 11% and 64% for predicting no change", "least_change_taken_as_resolved": "26%"}, "refractive index": {"bar": "missed, with an error in a change of 4.1% among films, against a bar of 3.5% and 19% for predicting no change", "least_change_taken_as_resolved": "7%"}, "dielectric constant κ": {"bar": "missed, with an error in a change of 37% (45% among films), against a bar of 15% and 90% for predicting no change", "least_change_taken_as_resolved": "57%"}, "Tauc gap": {"bar": "missed, with an error in a change of 23%, against a bar of 9% and 39% for predicting no change", "least_change_taken_as_resolved": "26%"}, "mean bond length": {"bar": "missed, with an error in a change of 2.7% among films, against a bar of 2% and 22% for predicting no change", "least_change_taken_as_resolved": "4%"}, "mean coordination number": {"bar": "missed, with an error in a change of 13% (15% among films), against a bar of 10% and 69% for predicting no change", "least_change_taken_as_resolved": "17%"}}}, "density_g_per_cm3": {"mean": 7.008, "standard_error": 0.106, "cells": 6}, "youngs_modulus_gpa": {"mean": 134.878, "standard_error": 3.485, "cells": 5}, "refractive_index": {"mean": 1.959, "standard_error": 0.017, "cells": 4}, "static_dielectric_constant": {"mean": 14.416, "standard_error": 0.434, "cells": 4}, "tauc_gap_ev": {"mean": 4.772, "standard_error": 0.148, "cells": 4}, "mean_coordination": {"mean": 5.652, "standard_error": 0.054, "cells": 6}, "mean_bond_length_angstrom": {"mean": 2.001, "standard_error": 0.003, "cells": 6}, "formation_energy_ev_per_atom": {"mean": -3.47, "standard_error": 0.007, "cells": 6}, "reuss_lower_bound_on_youngs_modulus_gpa": 121.116, "neighbours": {"Al": {"O": {"number": 4.767, "median_distance_angstrom": 1.818}}, "Hf": {"O": {"number": 6.408, "median_distance_angstrom": 2.113}}, "O": {"Al": {"number": 0.364, "median_distance_angstrom": 1.818}, "Hf": {"number": 1.957, "median_distance_angstrom": 2.113}, "Si": {"number": 0.379, "median_distance_angstrom": 1.632}, "Ti": {"number": 0.234, "median_distance_angstrom": 1.947}}, "Si": {"O": {"number": 4.027, "median_distance_angstrom": 1.632}}, "Ti": {"O": {"number": 5.412, "median_distance_angstrom": 1.947}}}, "spectrum": {"note": "Near and below the gap it includes the defect states that so fast a quench leaves.", "photon_energy_ev": [3.8, 4.3, 4.8, 5.3, 5.8, 6.3, 6.8, 7.3, 7.8], "epsilon_2": [0.0, 0.001, 0.021, 0.14, 0.483, 0.929, 1.41, 2.385, 3.416]}, "notes_on_the_results": {"remarks": ["Cell 4 gave no elastic constants. They came out unstable, which this method's noise can cause.", "HSE06's highest filled and lowest empty levels at Γ, which may be a defect's, lie 4.56, 4.84, 4.39, 5.53 eV apart in the cells. It puts the six levels on each side of the gap 1.30 eV further apart, on average, than r²SCAN does.", "Tauc's line is fitted to the cells' mean r²SCAN spectrum of independent electrons, raised by that much, where α is 30,000 to 200,000 cm⁻¹. α first reaches 10,000 cm⁻¹ at 5.10 eV and 100,000 cm⁻¹ at 6.05 eV.", "The cells' own indices are 1.927, 2.007, 1.959, 1.944, and those cells' mean density is 7.018 g/cm³."]}, "run_times": ["melt and quench on the learned potential PET-MAD-S 1.6 (with VASP's single points, to correct its pressure), 6 runs (97 to 102 atoms): 3,340 to 4,161 s each on 4 vCPUs (Intel Xeon).", "r²SCAN+rVV10 relaxation in VASP, 6 runs (97 to 102 atoms): 476 to 1,148 s each on 16 vCPUs (AMD EPYC, Intel Xeon).", "r²SCAN response to a field in VASP, 4 runs (97 to 102 atoms): 1,131 to 2,130 s each on 16 vCPUs (AMD EPYC, Intel Xeon).", "r²SCAN+rVV10 force constants in VASP, 4 runs (97 to 102 atoms): 578 to 878 s each on 16 vCPUs (AMD EPYC, Intel Xeon).", "r²SCAN+rVV10 elastic constants in VASP, 5 runs (97 to 102 atoms): 1,056 to 2,613 s each on 16 vCPUs (AMD EPYC, Intel Xeon).", "HSE06 levels in VASP, 4 runs (97 to 102 atoms): 162 to 245 s each on 16 vCPUs (AMD EPYC, Intel Xeon).", "r²SCAN optical spectrum in VASP, 4 runs (97 to 102 atoms): 640 to 1,044 s each on 16 vCPUs (AMD EPYC).", "r²SCAN+rVV10 elastic constants in VASP, with no result: 1,344 s on 16 vCPUs (Intel Xeon)."]}